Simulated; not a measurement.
{"formula": "NaAu2Sb2", "space_group": "C2/m", "property": "orbital make-up of the electronic states", "method": {"name": "r²SCAN+rVV10, with Löwdin's projections of the states", "program": "our DFT code", "known_error": "In our tests on 61 crystals, our DFT code and VASP agreed within 0.05 eV on a centre and 1 point on a share nine times in ten, but another choice of orbitals often changes a share by 10 to 60% of itself, and typically moves a centre by 0.1 eV, or by 0.3 for an early metal's d and 0.7 for a metal's p."}, "notes": ["Our DFT code projects the states on free atoms' orbitals, made orthogonal by Löwdin's method, and our own script averages over energy, so counts and shares are approximate.", "A shell's centre is the mean energy of the middle 80% of its filled states, over all its element's atoms, and its marks are the means around their 10% and 90% points. Its count includes its share of the bonds, so a formally empty shell has one too.", "Energies are from the Fermi level, and states are counted down to −12 eV, or −17 for Sb 5s and Sb 5p. A shell may have gaps between its marks, so its centre is a mean and needn't be a level. Weight in a distant band can pull a mark far out, and the centre too.", "Densities of states are of both spins, and are converged to about 5%, except beside narrow peaks and in dips. Those at the Fermi level are averaged over about 0.1 eV, so beside a steep edge they take in its tail.", "The rest of the states lies in shells that aren't named, such as most elements' outer s, or in no orbital, as between the atoms. Most metals' empty p shells aren't projected on, so their neighbours' counts and shares take in part of that weight.", "These states are calculated without spin–orbit coupling, which would split Au 5d and Sb 5p."], "values": {"filled_shells": {"Au 5d": {"electrons_per_atom": 9.7, "centre_eV": -4.61, "lower_mark_eV": -6.0, "upper_mark_eV": -3.1}, "Sb 5s": {"electrons_per_atom": 1.8, "centre_eV": -9.32, "lower_mark_eV": -11.1, "upper_mark_eV": -3.3}, "Sb 5p": {"electrons_per_atom": 3.6, "centre_eV": -3.04, "lower_mark_eV": -6.4, "upper_mark_eV": -0.6}}, "states_at_the_fermi_level_per_eV_per_atom": 0.21, "mean_states_per_eV_per_atom_in_ranges_from_the_fermi_level": {"−1.5 to 0 eV": 0.44, "−0.3 to 0 eV": 0.27, "0 to 0.3 eV": 0.19, "0 to 1.5 eV": 0.18}, "shares_at_the_fermi_level_percent": {"Sb 5p": 67, "Au 5d": 16, "Sb 5s": 3, "the rest": 14}, "states_at_the_fermi_level_per_eV_per_atom_of_its_element": {"Au 5d": 0.085, "Sb 5s": 0.017, "Sb 5p": 0.36}}, "structure": {"cell": {"a": 11.957, "b": 4.551, "c": 5.009, "beta": 116.5}, "sites": [["Na", "2a", 0, 0, 0], ["Au", "4i", 0.22, 0, 0.8234], ["Sb", "4i", 0.3766, 0, 0.4826]], "relaxed_in": "r²SCAN+rVV10", "starting_structure": "a calculated one, made by putting other elements into a structure from the Materials Project or the Crystallography Open Database and relaxing it with the learned potential PET-OMat"}, "ground_state": {"method": "r²SCAN+rVV10", "program": "our DFT code", "energy_above_hull_meV_per_atom": 30, "magnetic_order": "none"}, "notes_on_the_results": {"notes": ["Within 1.5 eV of the Fermi level the density of states, per eV and atom and averaged over about 0.1 eV, is highest (0.61) at −0.65 eV. Within 1.5 eV of the Fermi level it is lowest (0.15) at +0.60 eV."]}, "run_times": {"this_property": ["Our DFT code, r²SCAN+rVV10 single point with density of states (5 atoms, 648 k-points, 3,584-point k-mesh for the density of states): 54 s on 16 vCPUs (Intel Xeon)."]}}